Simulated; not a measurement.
{"material": "amorphous Ge₃₆Se₄₅Te₁₉", "family": "infrared chalcogenide glasses", "design": {"base": "Se", "second": "Ge", "second_percent": 36, "third": "Te", "third_percent": 19, "fourth": null, "fourth_percent": 0}, "nominal_atomic_percent": {"Ge": 36.0, "Se": 45.0, "Te": 19.0}, "method": "One cell of this glass, which learned potentials quenched from the melt and DFT then relaxed. One cell's values scatter about the glass's. The melts were cooled under a load, which was chosen to bring six trial glasses near their measured densities. So fast a quench leaves more disorder than a real glass has, and the composition may really crystallise or unmix. VASP then calculated the cells in r²SCAN+rVV10 at one k-point, without spin. A cell counts as relaxed if no force is over 0.15 eV/Å. A learned potential proposes how the ions follow a strain or a field, and directions in which it slides are pinned. That can leave one cell's modulus a fifth too high. The moduli are Voigt's averages, an upper bound. Neighbours are counted within 0.4 Å of the sum of their covalent radii but not across four-membered rings, and their means are over the atoms. The mean bond length averages each kind of bond's median. The formation energy is from the elements' crystals and molecules, whose runs had their own cutoff and k-meshes, with no correction. The electrons' responses are plain r²SCAN's. The spectrum is of independent electrons on a finer mesh, with the empty bands raised by HSE06's shift. Tauc's line is fitted where α is 100,000 to 400,000 per cm. The index is at 1550 nm, from that spectrum alone. The index leaves out the defects' absorption, below the Tauc gap or under 0.25 eV in r²SCAN. A nearly gapless cell's index can be a fifth from the others'.", "check_against_measurements": {"summary": "Against measurements on chalcogenide films and glasses, this method's mean error, and its root-mean-square error in a change, were: density 3% low and 4% (32 cases, and 1 with no value); Young's modulus 14% low and 20% (32 cases); index 7% high and 11% (18 cases); dielectric constant κ 4% high and 24% (8 cases, and 2 with no value); Tauc gap 22% low and 29% (27 cases). Over amorphous materials of all sorts, they were 1% high and 2% for 50 bond lengths, and 1% high and 13% for 53 coordination numbers. Between like materials the Tauc gap did no better than predicting no change. There were too few cases to judge dielectric constant κ. No formation energy or thermal conductivity was compared.", "properties": {"density": {"bar": "met", "least_change_taken_as_resolved": "10%"}, "Young's modulus": {"bar": "missed, with an error in a change of 20%, against a bar of 13% and 44% for predicting no change", "least_change_taken_as_resolved": "22%"}, "refractive index": {"bar": "missed, with an error in a change of 11%, against a bar of 3.5% and 22% for predicting no change", "least_change_taken_as_resolved": "13%"}, "mean bond length": {"bar": "missed, with an error in a change of 2.7% among films, against a bar of 2% and 22% for predicting no change", "least_change_taken_as_resolved": "4%"}, "mean coordination number": {"bar": "missed, with an error in a change of 13% (15% among films), against a bar of 10% and 69% for predicting no change", "least_change_taken_as_resolved": "17%"}}, "failed": {"Tauc gap, between like materials": "an error in a change of 29%, against a bar of 9% and 24% for predicting no change"}}, "atoms_in_the_cell": {"Ge": 36, "Se": 45, "Te": 19}, "density_g_per_cm3": 4.641, "youngs_modulus_gpa": 18.673, "mean_coordination": 2.72, "mean_bond_length_angstrom": 2.474, "formation_energy_ev_per_atom": -0.119, "static_dielectric_constant": 13.224, "refractive_index": 3.036, "tauc_gap_ev": 1.055, "bulk_modulus_gpa": 13.47, "shear_modulus_gpa": 7.358, "electronic_dielectric_constant": 8.407, "hse06_gap_between_levels_at_gamma_ev": 1.024, "failures": [], "structure_from_the_learned_potential": {"cubic_cell_side_angstrom": 14.439, "positions_angstrom": {"Ge": [[12.624, 8.452, 1.76], [2.276, 11.775, 6.283], [10.038, 14.297, 1.739], [12.02, 8.354, 8.908], [7.764, 11.657, 8.452], [11.688, 3.107, 5.956], [14.099, 5.515, 14.202], [0.668, 2.556, 12.14], [7.282, 11.729, 1.744], [7.757, 6.606, 8.827], [12.534, 8.836, 12.345], [0.713, 0.512, 5.052], [9.422, 0.368, 8.193], [3.283, 11.241, 9.865], [11.392, 1.276, 13.387], [5.998, 13.18, 11.32], [5.162, 3.451, 8.035], [11.632, 13.858, 5.421], [0.516, 9.3, 8.634], [4.008, 6.764, 2.563], [4.085, 13.627, 3.609], [5.788, 9.123, 1.604], [2.302, 3.061, 9.604], [9.353, 8.098, 11.806], [6.636, 5.725, 12.53], [5.965, 2.171, 5.213], [9.775, 13.664, 11.317], [5.801, 4.221, 1.649], [14.183, 5.616, 3.485], [11.823, 2.51, 3.004], [2.677, 6.234, 11.731], [2.543, 13.66, 12.643], [4.468, 5.45, 9.419], [10.48, 6.015, 3.478], [9.699, 6.256, 7.279], [5.405, 5.698, 5.315]], "Se": [[4.821, 7.183, 12.742], [7.948, 12.709, 12.566], [14.125, 4.064, 1.683], [3.393, 7.127, 4.798], [7.848, 8.633, 10.081], [10.564, 8.383, 2.93], [10.537, 8.491, 7.112], [6.88, 10.253, 14.326], [3.468, 4.542, 1.902], [11.334, 7.01, 10.844], [0.784, 9.931, 6.347], [6.588, 10.31, 3.52], [6.982, 2.716, 3.131], [11.612, 13.309, 12.71], [12.287, 0.563, 1.306], [12.05, 0.745, 7.335], [2.86, 3.58, 11.962], [4.617, 0.358, 12.442], [8.754, 5.809, 5.154], [9.666, 11.954, 1.764], [13.558, 13.489, 4.099], [10.388, 9.96, 12.767], [7.311, 2.851, 7.079], [2.348, 9.062, 10.105], [12.139, 6.945, 14.354], [1.561, 13.922, 7.02], [3.464, 8.76, 1.355], [0.252, 1.919, 9.896], [0.895, 0.718, 13.619], [1.639, 6.667, 14.005], [1.338, 4.836, 5.033], [4.178, 11.351, 7.651], [5.094, 10.976, 11.311], [13.99, 7.144, 8.4], [12.338, 5.731, 4.955], [0.21, 7.851, 2.869], [8.554, 6.731, 13.56], [2.208, 5.047, 8.388], [4.058, 3.509, 5.815], [10.816, 11.681, 5.767], [2.919, 11.57, 4.006], [3.983, 1.562, 8.925], [1.746, 12.964, 10.469], [10.073, 12.524, 9.21], [13.345, 4.119, 12.453]], "Te": [[6.688, 6.702, 2.274], [6.28, 3.435, 13.672], [5.591, 13.722, 1.46], [12.97, 10.636, 9.686], [0.007, 2.86, 6.215], [8.329, 12.454, 5.858], [9.778, 1.685, 10.597], [9.785, 0.889, 4.145], [2.367, 1.082, 3.114], [0.537, 10.442, 13.576], [10.034, 4.12, 1.686], [5.477, 7.228, 7.648], [2.674, 11.922, 0.129], [5.398, 14.126, 5.785], [13.012, 10.908, 0.993], [7.586, 4.55, 10.382], [8.812, 1.299, 0.062], [11.201, 4.413, 8.316], [6.631, 14.074, 8.998]]}}, "structure_relaxed_by_dft": {"cubic_cell_side_angstrom": 14.541, "positions_angstrom": {"Ge": [[12.82, 8.448, 1.783], [2.268, 11.938, 6.441], [10.161, 14.401, 1.947], [12.096, 8.38, 9.122], [7.849, 11.901, 8.624], [11.66, 3.644, 5.605], [14.128, 5.519, 14.25], [0.663, 2.623, 12.128], [7.229, 11.943, 1.79], [7.794, 6.627, 8.854], [12.482, 8.839, 12.623], [0.67, 0.454, 5.065], [9.865, 0.494, 8.273], [3.343, 11.366, 9.995], [11.63, 1.174, 13.606], [6.02, 13.436, 11.409], [5.257, 3.529, 8.026], [11.822, 13.866, 5.593], [0.527, 9.403, 8.851], [4.159, 6.736, 2.421], [4.054, 13.739, 3.712], [5.888, 9.245, 1.764], [2.352, 3.121, 9.57], [9.3, 8.102, 11.812], [6.577, 5.663, 12.616], [6.026, 2.149, 5.255], [9.865, 13.838, 11.463], [6.074, 4.152, 1.77], [14.293, 5.548, 3.444], [11.876, 2.483, 2.99], [2.572, 6.272, 11.75], [2.493, 13.779, 12.695], [4.499, 5.522, 9.402], [10.526, 6.2, 3.341], [9.757, 6.368, 7.32], [5.509, 5.729, 5.162]], "Se": [[4.773, 7.164, 12.673], [7.967, 13.11, 12.772], [14.109, 4.039, 1.612], [3.525, 7.137, 4.676], [7.802, 8.671, 10.08], [10.889, 8.654, 3.092], [10.667, 8.584, 7.276], [6.946, 10.418, 14.532], [3.631, 4.495, 1.872], [11.287, 6.964, 10.929], [0.756, 10.106, 6.577], [6.533, 10.646, 3.631], [6.643, 2.032, 3.019], [11.631, 13.33, 12.934], [12.442, 0.385, 1.445], [12.408, 0.514, 7.538], [2.843, 3.644, 11.965], [4.529, 0.444, 12.503], [8.853, 6.036, 5.164], [9.645, 12.121, 1.872], [13.708, 13.349, 4.256], [10.3, 9.967, 12.813], [7.408, 2.874, 7.083], [2.44, 9.155, 10.234], [12.136, 6.873, 0.049], [1.611, 14.146, 7.078], [3.581, 8.793, 1.312], [0.286, 1.988, 9.877], [0.826, 0.771, 13.609], [1.6, 6.62, 14.055], [1.254, 4.578, 4.979], [4.194, 11.505, 7.78], [5.194, 11.189, 11.429], [14.119, 7.231, 8.615], [12.46, 5.954, 4.93], [0.345, 7.755, 2.807], [8.384, 6.888, 13.621], [2.267, 5.082, 8.292], [4.158, 3.57, 5.791], [10.855, 11.743, 5.918], [2.883, 11.676, 4.167], [4.067, 1.638, 8.979], [1.731, 13.048, 10.526], [10.186, 12.69, 9.37], [13.412, 4.146, 12.449]], "Te": [[6.828, 6.839, 2.157], [6.33, 3.338, 13.719], [5.325, 13.734, 1.388], [13.044, 10.658, 9.942], [14.294, 2.784, 6.18], [8.403, 12.605, 6.014], [10.133, 1.743, 10.731], [9.987, 0.9, 4.38], [2.363, 1.141, 3.227], [0.658, 10.394, 13.533], [9.94, 3.74, 1.552], [5.542, 7.202, 7.566], [2.669, 11.971, 0.027], [5.419, 14.225, 5.876], [13.038, 10.789, 0.642], [7.651, 4.588, 10.442], [8.952, 1.392, 0.206], [11.307, 4.476, 8.192], [6.77, 14.352, 9.142]]}}, "run_times": ["melt and quench on a learned NEP in LAMMPS, and an anneal on PET-MAD-S 1.6, 6 runs (100 atoms): 808 to 845 s each on 4 vCPUs (AMD EPYC).", "r²SCAN+rVV10 relaxation in VASP, 6 runs (100 atoms): 545 to 1,791 s each on 16 vCPUs (AMD EPYC, Intel Xeon).", "r²SCAN response to a field in VASP, 4 runs (100 atoms): 1,660 to 3,151 s each on 16 vCPUs (AMD EPYC).", "r²SCAN+rVV10 force constants in VASP, 4 runs (100 atoms): 403 to 1,086 s each on 16 vCPUs (AMD EPYC, Intel Xeon).", "r²SCAN+rVV10 elastic constants in VASP, 6 runs (100 atoms): 953 to 1,818 s each on 16 vCPUs (AMD EPYC, Intel Xeon).", "HSE06 levels in VASP, 4 runs (100 atoms): 181 to 243 s each on 16 vCPUs (AMD EPYC, Intel Xeon).", "r²SCAN optical spectrum in VASP, 4 runs (100 atoms): 571 to 689 s each on 16 vCPUs (AMD EPYC)."]}